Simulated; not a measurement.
{"formula": "Na8Ti5O14", "space_group": "P-1", "property": "Bader charges", "method": {"name": "r²SCAN, with Bader's analysis of the density", "program": "our DFT code", "known_error": "In our tests on over 100 crystals, our DFT code's and VASP's mean charges of an element differed by 0.01 e in the median, and by about 0.3 e at most, in perchlorates, where our DFT code's match a calculation with all the electrons."}, "notes": ["Sites are numbered by element in the order of the structure's list, and are given only where an element's atoms differ by 0.05 e or more.", "A Bader charge is not an oxidation state: in a salt it's usually smaller, and in an alloy it also counts how the atoms share the space.", "Our own script averages the atoms' charges, and gives any maximum of the density on a bond between two like atoms of a non-metal or metalloid to those atoms.", "The remaining notes are on the crystal's structure and ground state.", "In a wide-gap oxide of Ti, V, Nb, Ta, Mo or W, the gap in r²SCAN is typically 0 to 15% below the measured edge of absorption, by our tests."], "structure": {"cell": {"a": 8.335, "b": 8.52, "c": 10.51, "alpha": 104.15, "beta": 102.15, "gamma": 112.53}, "sites": [["Na", "1a", 0, 0, 0], ["Na", "1h", 0.5, 0.5, 0.5], ["Na", "2i", 0.0524, 0.8229, 0.4857], ["Na", "2i", 0.0653, 0.6283, 0.9351], ["Na", "2i", 0.125, 0.4872, 0.3903], ["Na", "2i", 0.1913, 0.1228, 0.3307], ["Na", "2i", 0.209, 0.918, 0.795], ["Na", "2i", 0.3163, 0.8335, 0.3231], ["Na", "2i", 0.3873, 0.0221, 0.1159], ["Ti", "2i", 0.1216, 0.2744, 0.8452], ["Ti", "2i", 0.2838, 0.5741, 0.7092], ["Ti", "2i", 0.3117, 0.387, 0.1742], ["Ti", "2i", 0.3534, 0.2226, 0.6497], ["Ti", "2i", 0.4651, 0.6776, 0.0309], ["O", "2i", 0.0616, 0.41, 0.7424], ["O", "2i", 0.0936, 0.2585, 0.1888], ["O", "2i", 0.0967, 0.8539, 0.1423], ["O", "2i", 0.1235, 0.1021, 0.6901], ["O", "2i", 0.1783, 0.6724, 0.6155], ["O", "2i", 0.228, 0.4906, 0.0304], ["O", "2i", 0.2527, 0.3606, 0.5631], ["O", "2i", 0.286, 0.206, 0.9841], ["O", "2i", 0.3191, 0.0491, 0.5039], ["O", "2i", 0.3529, 0.7595, 0.9085], ["O", "2i", 0.3938, 0.6022, 0.3256], ["O", "2i", 0.4179, 0.4524, 0.8555], ["O", "2i", 0.4566, 0.3, 0.273], ["O", "2i", 0.4805, 0.1521, 0.8022]], "relaxed_in": "r²SCAN", "starting_structure": "a calculated one from the Materials Project"}, "values": {"mean_charges_e": {"Na": 0.87, "Ti": 2.27, "O": -1.31}, "charges_of_unlike_sites_e": {"O1": -1.31, "O2": -1.31, "O3": -1.3, "O4": -1.33, "O5": -1.24, "O6": -1.33, "O7": -1.33, "O8": -1.36, "O9": -1.22, "O10": -1.32, "O11": -1.29, "O12": -1.41, "O13": -1.29, "O14": -1.27}, "mean_basin_volumes_Å3": {"Na": 8.1, "Ti": 7.1, "O": 15.3}}, "ground_state": {"method": "r²SCAN", "program": "our DFT code", "energy_above_hull_meV_per_atom": 0, "magnetic_order": "none"}, "run_times": {"this_property": ["Our DFT code, r²SCAN single point with Bader charges (54 atoms, 72 k-points): 54 s on 16 vCPUs (AMD EPYC)."]}}